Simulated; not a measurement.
{"formula": "KNa2Tl3Cl6", "space_group": "C2/m", "property": "band gap", "method": {"name": "HSE06, without phonons or spin–orbit coupling, but for the values that name the coupling", "program": "dft", "known_error": "In our tests on ten halides of Tl or Pb, HSE06 without spin–orbit coupling missed the measured gap by 0.3 eV on average, either way."}, "notes": ["HSE06's band edges were sought on its k-mesh, at points where the ground state's bands lie at or near their edges, and where its own levels pointed to a narrower gap. So a place that symmetry doesn't fix is usually taken from those bands, and is only rough.", "The change that spin–orbit coupling makes to the gap is from HSE06 made self-consistent with it.", "In our tests on five halides of Tl or Pb, HSE06's gap with the coupling was 0.4 to 1.0 eV narrower than the measured one.", "Coordinates of k are in the reciprocal axes of the conventional cell."], "structure": {"cell": {"a": 18.935, "b": 4.227, "c": 8.748, "beta": 105.85}, "sites": [["K", "2a", 0, 0, 0], ["Na", "4i", 0.3282, 0, 0.6629], ["Tl", "2c", 0, 0, 0.5], ["Tl", "4i", 0.3367, 0, 0.1778], ["Cl", "4i", 0.1712, 0, 0.1093], ["Cl", "4i", 0.1759, 0, 0.5617], ["Cl", "4i", 0.4804, 0, 0.7462]], "relaxed_in": "r²SCAN+rVV10", "starting_structure": "a calculated one from the Alexandria database"}, "values": {"band_gap_eV": 4.14, "gap_type": "indirect", "valence_top_at": "zone-boundary point k = (1, 0, −0.5)", "conduction_bottom_at": "zone-boundary point k = (0.5, 0.5, 0)", "least_direct_gap_eV": 4.42, "least_direct_gap_at": "near k = (0.92, 0, 0.1)", "band_gap_with_spin_orbit_eV": 3.96, "least_direct_gap_with_spin_orbit_eV": 4.24}, "ground_state": {"method": "r²SCAN+rVV10", "program": "dft", "energy_above_hull_meV_per_atom": 36, "band_gap_eV": 3.52, "band_gap_with_spin_orbit_eV": 3.34, "magnetic_order": "none"}, "run_times": {"this_property": ["HSE06 single point with band energies, 2 runs (12 atoms): 12 s (15 k-points, bands at 3 k-points) and 18 s (25 k-points, bands at 8 k-points) on 16 vCPUs (AMD EPYC).", "HSE06+SOC single point with band energies (12 atoms, 15 k-points, bands at 3 k-points): 89 s on 16 vCPUs (Intel Xeon).", "Together these used 32 vCPU-minutes."]}}